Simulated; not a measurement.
{"formula": "PbPtI6", "space_group": "C2/m", "property": "relaxed structure and formation energy", "method": {"name": "r²SCAN+rVV10", "program": "dft", "known_error": "On crystals of molecules or chains in our tests, it missed measured formation enthalpies by 0.07 eV per atom and volumes by 3% on average. Its competing phases and elements may have used any of our builds. Put on one zero, their energies agreed within 0.13 meV per atom in nine of ten, but about one magnetic run in fifty ended in another state."}, "notes": ["The values with spin–orbit coupling rest on a further run, with no atom moved. All the others leave it out. In our tests on four compounds of Pb, formation energies lay 0.12 eV per atom below measured enthalpies on average without the coupling, and 0.03 below with it.", "The hull is built from a list of measured and predicted phases of these elements, in the same method. Most of those were relaxed by a learned potential and then loosely by DFT, which in a few left the potential's cell as it was.", "In our tests the cohesive energies of 22 transition metals missed by 0.4 eV per atom on average, and a compound carries its elements' errors in proportion.", "Without spin–orbit coupling, which lowers free atoms of Tl, Pb, Bi and Po, the cohesive energy is too high.", "A label such as I1 counts that element's sites, in the structure's order.", "The formation energy is relative to fcc Pb, fcc Pt and solid I₂.", "Our list of phases has no other structure of this formula, so none was compared.", "Without spin–orbit coupling, the gap in r²SCAN+rVV10 of a compound of Pb, Bi or Po can be far wider than the real one, as it is in PbTe and Bi₂Te₃.", "With spin–orbit coupling a gap in r²SCAN+rVV10 is usually too narrow, so it needn't be nearer the real one than the gap without."], "caution": "Some of these results are doubtful; see the notes after them.", "structure": {"cell": {"a": 11.847, "b": 8.304, "c": 7.767, "beta": 117.01}, "sites": [["Pb", "2a", 0, 0, 0], ["Pt", "2c", 0, 0, 0.5], ["I", "4i", 0.2105, 0, 0.4482], ["I", "8j", 0.1033, 0.2318, 0.7702]], "relaxed_in": "r²SCAN+rVV10", "before_relaxation": {"source": "a calculated one from the Alexandria database", "space_group": "C2/m", "cell": {"a": 11.556, "b": 10.265, "c": 7.806, "beta": 119.63}, "sites": [["Pb", "2a", 0, 0, 0], ["Pt", "2c", 0, 0, 0.5], ["I", "4i", 0.2214, 0, 0.4632], ["I", "8j", 0.1118, 0.1896, 0.7805]]}}, "values": {"formation_energy_eV_per_atom": -0.31, "energy_above_hull_meV_per_atom": 69, "cohesive_energy_eV_per_atom": 2.55, "band_gap_eV": 0.97, "gap_is_direct": false, "least_direct_gap_eV": 1.02, "density_g_per_cm3": 5.68, "volume_Å3_per_atom": 42.54, "magnetic_order": "none", "formation_energy_with_spin_orbit_eV_per_atom": -0.268, "band_gap_with_spin_orbit_eV": 0.74, "least_direct_gap_with_spin_orbit_eV": 0.9, "dimensions_of_bonding": 1, "is_polar": false, "nearest_neighbours_Å": {"Pt–I": 2.7, "Pb–I": 3.22}, "neighbours": {"Pb": "6 I (4 at 3.22 and 2 at 3.23 Å)", "Pt": "6 I at 2.70 Å [PtI₆ octahedron]", "I1": "1 Pt at 2.70 Å and 1 Pb at 3.23 Å (Pt–I–Pb 81°)", "I2": "1 Pt at 2.70 Å and 1 Pb at 3.22 Å (Pt–I–Pb 82°)"}, "shortest_distances_of_other_pairs_Å": {"Pb–Pt": 3.88}, "lowest_mixture_of_other_formulas": [{"formula": "PtI4", "space_group": "Pbca", "share_of_atoms": 0.625, "formation_energy_eV_per_atom": -0.167, "structure_is_from": "the Materials Project"}, {"formula": "PbI2", "space_group": "P6_3mc", "share_of_atoms": 0.375, "formation_energy_eV_per_atom": -0.732, "structure_is_from": "the Materials Project"}], "energy_above_that_mixture_meV_per_atom": 69}, "notes_on_the_results": {"notes": ["DFT reaches this structure both by itself and after a learned potential has taken the relaxation's first steps. No distortion of lower symmetry was looked for, except any that an order of spins or orbitals brings, so the crystal may be unstable against one.", "The crystal's relaxation moved far from the starting structure.", "Through its 6 I, Pb shares faces with 2 Pt. Through its 6 I, Pt shares faces with 2 Pb.", "The strongest bonds, judged by their lengths, form chains, and the shortest contact between those is I–I at 3.69 Å.", "No moments survive from a start with parallel spins.", "The band gap is indirect, from the zone-boundary point k = (0, 0, 0.5) to the zone-boundary point k = (0.5, 0.5, −0.5). The least direct gap lies at the zone-boundary point k = (0.5, 0.5, −0.5). Here k is in the reciprocal axes of the conventional cell."]}, "run_times": {"relaxation_and_ground_state": ["The learned potential PET-MAD, first guess at the structure, which DFT may not use (8 atoms): 18 s on 4 vCPUs (AMD EPYC).", "r²SCAN+rVV10 single point, 3 runs (8 atoms, 24 k-points): from 10 s to 18 s (spin-polarised) on 4 vCPUs (Intel Xeon), summing to 45 s.", "r²SCAN+rVV10 relaxation, 2 runs (8 atoms, 24 k-points, 7 steps): 26 to 27 s each on 4 vCPUs (Intel Xeon).", "r²SCAN+rVV10 relaxation, 2 runs (8 atoms): 7 s (36 k-points, 6 steps) and 14 s (5×5×5 k-mesh, 5 steps) on 16 vCPUs.", "r²SCAN+rVV10 single point with band energies (8 atoms, 36 k-points, bands at 90 k-points): 15 s on 16 vCPUs (Intel Xeon).", "r²SCAN+rVV10 single point with band energies (8 atoms, 36 k-points, bands at 44 k-points): 27 s on 4 vCPUs (Intel Xeon).", "r²SCAN+rVV10+SOC single point with band energies, 2 runs (8 atoms, 24 k-points): 10 s (bands at 10 k-points) and 19 s (with a search for the band edges over many further k-points) on 16 vCPUs (Intel Xeon).", "Together these used 27 vCPU-minutes."]}}